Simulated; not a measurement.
{"material": "Na(110) on W₂C(111) (ζ-Fe₂N structure)", "family": "metal films on conducting carbides and nitrides", "design": {"metal": "Na(110)", "substrate": "W2C(111)"}, "interface": "Na(110) on W₂C(111) (ζ-Fe₂N structure)", "metal_structure": "bcc", "model": "A clean film on a clean face, at 0 K. It is strained to a common cell with at least six of its atoms to a layer, and never to a smaller one or a multiple of that, even where the two lattices match, so it usually meets the face at many different sites. The work of adhesion is the work to part them, or twice the metal's surface energy if that is less. The contact angle follows from it by the Young–Dupré equation.", "method": "r²SCAN+rVV10 with PAW at 450 eV, in the DFT code. The learned potential PET-MAD searched for the face's reconstruction and the film's placing, and DFT relaxed the lowest that it found, with the ceramic's lower half held and the film's outer layers rigid. There is no dipole correction. Each material's crystal and surface energy, and an insulator's band edges, were calculated once beforehand, and aren't among this design's timed runs.", "check_against_measurements": {"summary": "The work of adhesion was compared with published wetting, mostly read at second hand (Samsonov 1980, Xiao 1996, Nicholas 1998, Frage 2002, and others). Nearly all is of liquid drops, whose works were divided by 0.78, the median ratio of the liquids' measured tensions to the calculated surface energies. Only six pairs on these crystals were scored, too few for a verdict. Changes between Ag, Cu, Co and Ni on TiN were 0.89 J/m² off, against 1.68 for predicting none. The one change of substrate was 2.7 J/m² off, against a single doubtful angle for Co on ZrN, so the least change is supported only for a change of metal. On TiN and TiC, Ag, Cu, Co and Sn came out 0.5 to 1.2 J/m² too high. Pairs that reacted in the laboratory or were disputed were left out, though some are allowed here, such as Co on TiC. The angle was not scored, and the height is unchecked. Those six are all on the rock salt structure. Two that were found later, Cu on Mo₂C and Ag on Ti₂SnC, were missed by 0.1 and 0.2 J/m². The second was calculated to wet fully, so its value is just twice silver's surface energy. The other structures are unchecked, as are films of Sb, Bi and compounds.", "properties": {"work of adhesion": {"bar": "missed, with an error in a change of 1.30 J/m² where at most 0.45 was allowed, on 4 independent changes where 8 were needed", "least_change_taken_as_resolved": "1.5 J/m²"}}}, "caution": "Some of these results are doubtful; see the notes after them.", "work_of_adhesion_J_per_m2": 0.53, "work_to_part_J_per_m2": 1.54, "work_to_part_before_sides_relax_J_per_m2": 1.7, "work_to_part_by_PET_MAD_J_per_m2": 1.21, "given_back_as_sides_relax_J_per_m2": {"film": 0.14, "ceramic": 0.03}, "contact_angle_degrees": 0, "metal_surface_energy_J_per_m2": 0.26, "ceramic_surface_energy_mean_of_both_faces_J_per_m2": 3.06, "first_layer_above_highest_ceramic_atom_angstrom": 1.87, "first_layer_to_nearest_ceramic_atom": {"Na–W": {"least_angstrom": 3.03, "mean_angstrom": 3.19, "film_atoms": 8, "film_atoms_near_the_least": 7, "near_means_within_angstrom": 0.35}, "Na–C": {"least_angstrom": 2.53, "mean_angstrom": 2.84, "film_atoms": 8, "film_atoms_near_the_least": 6, "near_means_within_angstrom": 0.35}}, "in_the_top_angstrom_of_a_cell_of_the_bare_face": "3 W and 3 C", "area_angstrom2": 98.1, "film_principal_strains": [0.0231, -0.043], "angle_as_laid_between_film_shortest_in_plane_bond_and_face_shortest_repeat_degrees": 0.0, "k_mesh": [4, 2, 1], "crystals": ["W₂C is indexed in Pbcn, with a = 4.710 Å, b = 6.064 Å, c = 5.195 Å, as DFT relaxed it. It started from the Materials Project's entry mp-2034, which PET-MAD relaxed first."], "structure_relaxed_by_PET_MAD": {"cell_angstrom": [[7.013, 0.0, 0.0], [0.685, 13.993, 0.0], [0.0, 0.0, 30.204]], "elements": ["W", "W", "W", "W", "C", "C", "C", "C", "W", "W", "W", "W", "C", "C", "C", "C", "W", "W", "W", "W", "W", "W", "W", "W", "W", "W", "W", "W", "C", "C", "C", "C", "W", "W", "W", "W", "C", "C", "C", "C", "W", "W", "W", "W", "W", "W", "W", "W", "W", "W", "W", "W", "C", "C", "C", "C", "W", "W", "W", "W", "C", "C", "C", "C", "W", "W", "W", "W", "W", "W", "W", "W", "Na", "Na", "Na", "Na", "Na", "Na", "Na", "Na", "Na", "Na", "Na", "Na", "Na", "Na", "Na", "Na", "Na", "Na", "Na", "Na", "Na", "Na", "Na", "Na", "Na", "Na", "Na", "Na", "Na", "Na", "Na", "Na"], "positions_angstrom": [[0.336, 6.706, 5.623], [4.184, 13.702, 5.623], [2.642, 4.711, 5.773], [6.491, 11.707, 5.773], [2.204, 1.266, 5.622], [6.052, 8.263, 5.622], [0.563, 4.571, 5.5], [4.412, 11.567, 5.5], [5.583, 4.457, 6.158], [2.419, 11.454, 6.158], [0.819, 2.601, 6.373], [4.668, 9.598, 6.373], [4.114, 6.001, 6.308], [0.95, 12.998, 6.308], [5.733, 2.38, 6.342], [2.569, 9.376, 6.342], [3.662, 2.369, 6.717], [0.498, 9.366, 6.717], [5.795, 0.372, 6.924], [2.631, 7.369, 6.924], [1.677, 0.063, 7.44], [5.526, 7.06, 7.44], [0.806, 5.139, 7.73], [4.655, 12.136, 7.73], [3.631, 4.931, 8.267], [7.48, 11.927, 8.267], [5.86, 3.022, 8.517], [2.696, 10.019, 8.517], [3.779, 2.855, 8.732], [0.615, 9.852, 8.732], [2.195, 6.405, 8.719], [6.044, 13.402, 8.719], [1.697, 2.727, 8.983], [5.546, 9.723, 8.983], [3.946, 0.824, 9.302], [0.782, 7.821, 9.302], [0.277, 4.201, 9.532], [4.126, 11.198, 9.532], [1.859, 0.703, 9.532], [5.708, 7.7, 9.532], [6.786, 0.56, 9.751], [3.621, 7.556, 9.759], [5.823, 5.639, 10.021], [2.66, 12.634, 10.024], [1.753, 5.313, 10.512], [5.606, 12.308, 10.515], [3.951, 3.502, 10.742], [0.785, 10.502, 10.742], [6.755, 3.175, 11.245], [3.605, 10.17, 11.249], [2.045, 1.261, 11.605], [5.897, 8.26, 11.612], [6.944, 1.068, 11.758], [3.786, 8.062, 11.772], [6.994, 3.901, 13.49], [3.837, 10.9, 13.489], [4.821, 0.938, 12.01], [1.66, 7.933, 12.018], [3.962, 5.97, 12.242], [0.792, 12.98, 12.248], [3.445, 2.373, 12.65], [7.3, 9.382, 12.641], [1.874, 5.962, 12.652], [5.72, 12.963, 12.658], [6.794, 5.745, 12.529], [3.63, 12.743, 12.525], [1.991, 3.878, 12.87], [5.849, 10.882, 12.896], [4.916, 3.654, 13.293], [1.768, 10.668, 13.273], [7.062, 1.867, 13.596], [3.872, 8.863, 13.608], [7.127, 8.965, 15.158], [11.014, 10.644, 16.041], [8.992, 13.325, 15.352], [12.857, 13.58, 15.067], [10.668, 16.263, 15.352], [7.306, 17.493, 16.102], [9.822, 20.196, 15.109], [5.895, 20.405, 15.321], [9.134, 8.387, 18.552], [5.6, 8.306, 18.732], [10.14, 11.981, 19.024], [6.666, 11.788, 18.567], [11.409, 15.269, 18.721], [7.909, 15.243, 18.708], [12.162, 18.829, 18.753], [8.725, 18.97, 18.858], [7.846, 10.11, 21.728], [11.353, 10.11, 21.728], [8.894, 13.608, 21.728], [12.4, 13.608, 21.728], [9.942, 17.106, 21.728], [6.436, 17.106, 21.728], [10.99, 20.605, 21.728], [7.483, 20.605, 21.728], [9.076, 8.36, 24.704], [5.569, 8.36, 24.704], [10.123, 11.859, 24.704], [6.617, 11.859, 24.704], [11.171, 15.357, 24.704], [7.665, 15.357, 24.704], [12.219, 18.856, 24.704], [8.713, 18.856, 24.704]]}, "structure_relaxed_by_DFT": {"cell_angstrom": [[7.013, 0.0, 0.0], [0.685, 13.993, 0.0], [0.0, 0.0, 30.204]], "elements": ["W", "W", "W", "W", "C", "C", "C", "C", "W", "W", "W", "W", "C", "C", "C", "C", "W", "W", "W", "W", "W", "W", "W", "W", "W", "W", "W", "W", "C", "C", "C", "C", "W", "W", "W", "W", "C", "C", "C", "C", "W", "W", "W", "W", "W", "W", "W", "W", "W", "W", "W", "W", "C", "C", "C", "C", "W", "W", "W", "W", "C", "C", "C", "C", "W", "W", "W", "W", "W", "W", "W", "W", "Na", "Na", "Na", "Na", "Na", "Na", "Na", "Na", "Na", "Na", "Na", "Na", "Na", "Na", "Na", "Na", "Na", "Na", "Na", "Na", "Na", "Na", "Na", "Na", "Na", "Na", "Na", "Na", "Na", "Na", "Na", "Na"], "positions_angstrom": [[0.336, 6.706, 5.623], [4.184, 13.702, 5.623], [2.642, 4.711, 5.773], [6.491, 11.707, 5.773], [2.204, 1.266, 5.622], [6.052, 8.263, 5.622], [0.563, 4.571, 5.5], [4.412, 11.567, 5.5], [5.583, 4.457, 6.158], [2.419, 11.454, 6.158], [0.819, 2.601, 6.373], [4.668, 9.598, 6.373], [4.114, 6.001, 6.308], [0.95, 12.998, 6.308], [5.733, 2.38, 6.342], [2.569, 9.376, 6.342], [3.662, 2.369, 6.717], [0.498, 9.366, 6.717], [5.795, 0.372, 6.924], [2.631, 7.369, 6.924], [1.677, 0.063, 7.44], [5.526, 7.06, 7.44], [0.806, 5.139, 7.73], [4.655, 12.136, 7.73], [3.631, 4.931, 8.267], [7.48, 11.927, 8.267], [5.86, 3.022, 8.517], [2.696, 10.019, 8.517], [3.779, 2.855, 8.732], [0.615, 9.852, 8.732], [2.195, 6.405, 8.719], [6.044, 13.402, 8.719], [1.697, 2.727, 8.983], [5.546, 9.723, 8.983], [3.946, 0.824, 9.302], [0.782, 7.821, 9.302], [0.277, 4.201, 9.532], [4.126, 11.198, 9.532], [1.859, 0.703, 9.532], [5.708, 7.7, 9.532], [6.783, 0.569, 9.741], [3.618, 7.564, 9.746], [5.826, 5.638, 10.058], [2.662, 12.633, 10.059], [1.759, 5.314, 10.489], [5.61, 12.309, 10.49], [3.961, 3.532, 10.73], [0.796, 10.532, 10.731], [6.771, 3.2, 11.262], [3.611, 10.198, 11.265], [2.021, 1.281, 11.583], [5.868, 8.28, 11.587], [6.938, 1.102, 11.756], [3.773, 8.098, 11.76], [6.996, 3.935, 13.573], [3.83, 10.93, 13.563], [4.817, 0.981, 11.986], [1.651, 7.976, 11.998], [3.932, 6.009, 12.22], [0.768, 13.01, 12.222], [3.435, 2.407, 12.673], [7.286, 9.414, 12.664], [1.834, 5.996, 12.572], [5.683, 12.996, 12.574], [6.743, 5.774, 12.572], [3.581, 12.773, 12.572], [1.979, 3.895, 12.853], [5.831, 10.9, 12.878], [4.914, 3.702, 13.272], [1.754, 10.709, 13.265], [7.051, 1.92, 13.592], [3.873, 8.913, 13.596], [7.087, 9.028, 15.223], [10.952, 10.585, 16.12], [8.954, 13.306, 15.402], [12.847, 13.521, 15.051], [10.7, 16.201, 15.305], [7.239, 17.458, 16.161], [9.738, 20.24, 15.083], [5.822, 20.405, 15.368], [9.181, 8.396, 18.399], [5.634, 8.23, 18.672], [10.148, 12.002, 19.011], [6.674, 11.748, 18.505], [11.492, 15.234, 18.642], [7.984, 15.217, 18.598], [12.094, 18.8, 18.729], [8.674, 19.017, 18.832], [7.86, 10.102, 21.661], [11.366, 10.102, 21.661], [8.908, 13.6, 21.661], [12.414, 13.6, 21.661], [9.955, 17.099, 21.661], [6.449, 17.099, 21.661], [11.003, 20.597, 21.661], [7.497, 20.597, 21.661], [9.089, 8.353, 24.638], [5.583, 8.353, 24.638], [10.137, 11.851, 24.638], [6.63, 11.851, 24.638], [11.185, 15.349, 24.638], [7.678, 15.349, 24.638], [12.232, 18.848, 24.638], [8.726, 18.848, 24.638]]}, "work_of_adhesion_is_capped": "The calculated work to part is larger than the metal's own work of cohesion, so the work of adhesion is the latter. The work to part is the interface's, and a margin of under about 0.1 J/m² doesn't settle which would break first.", "notes_on_the_results": {"warnings": ["The first layer's atoms have moved sideways against one another by 1.0 Å in rms, so that layer has turned or rearranged under the rest of the film, and the results are for that structure. In PET-MAD this placing takes 1.21 J/m² to part, against a median of 1.21 for all 16."]}, "run_times": ["search of a film's placings with PET-MAD (104 atoms): 103 s on 16 vCPUs (AMD EPYC).", "r²SCAN+rVV10 relaxation of a slab, 5 runs (32 to 104 atoms): 15 to 206 s each on 16 vCPUs (AMD EPYC)."]}